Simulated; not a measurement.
{"formula": "La2RhP", "space_group": "Amm2", "property": "orbital make-up of the electronic states", "method": {"name": "r²SCAN, with Löwdin's projections of the states", "program": "our DFT code", "known_error": "In our tests on 61 crystals, our DFT code and VASP agreed within 0.05 eV on a centre and 1 point on a share nine times in ten, but another choice of orbitals often changes a share by 10 to 60% of itself, and typically moves a centre by 0.1 eV, or by 0.3 for an early metal's d and 0.7 for a metal's p."}, "notes": ["Our DFT code projects the states on free atoms' orbitals, made orthogonal by Löwdin's method, and our own script averages over energy, so counts and shares are approximate.", "A shell's centre is the mean energy of the middle 80% of its filled states, over all its element's atoms, and its marks are the means around their 10% and 90% points. Its count includes its share of the bonds, so a formally empty shell has one too.", "Energies are from the Fermi level, and states are counted down to −12 eV, or −17 for La 5d and P 3p. A shell may have gaps between its marks, so its centre is a mean and needn't be a level. Weight in a distant band can pull a mark far out, and the centre too.", "Densities of states are of both spins, and are converged to about 5%, except beside narrow peaks and in dips. Those at the Fermi level are averaged over about 0.1 eV, so beside a steep edge they take in its tail.", "The rest of the states lies in shells that aren't named, such as most elements' outer s, or in no orbital, as between the atoms. Most metals' empty p shells aren't projected on, so their neighbours' counts and shares take in part of that weight.", "The d shell of La is wide enough to take in part of the neighbours' states, so its weight in the filled states and at the Fermi level can be too high.", "The f shell of La is empty in the free atom, so its count is mixed in from other states, and its weight in the filled states and at the Fermi level depends much on the projection."], "values": {"filled_shells": {"La 5d": {"electrons_per_atom": 2.0, "centre_eV": -2.28, "lower_mark_eV": null, "upper_mark_eV": -0.5}, "La 4f": {"electrons_per_atom": 0.2, "centre_eV": -1.64, "lower_mark_eV": -3.7, "upper_mark_eV": -0.3}, "Rh 4d": {"electrons_per_atom": 8.4, "centre_eV": -2.04, "lower_mark_eV": -3.1, "upper_mark_eV": -1.1}, "P 3p": {"electrons_per_atom": 3.8, "centre_eV": -2.78, "lower_mark_eV": -3.8, "upper_mark_eV": -0.8}}, "states_at_the_fermi_level_per_eV_per_atom": 0.18, "mean_states_per_eV_per_atom_in_ranges_from_the_fermi_level": {"−1.5 to 0 eV": 0.75, "−0.3 to 0 eV": 0.41, "0 to 0.3 eV": 0.15, "0 to 1.5 eV": 0.69}, "shares_at_the_fermi_level_percent": {"La 5d": 37, "Rh 4d": 16, "P 3p": 10, "La 4f": 7, "the rest": 29}, "states_at_the_fermi_level_per_eV_per_atom_of_its_element": {"La 5d": 0.13, "La 4f": 0.026, "Rh 4d": 0.11, "P 3p": 0.073}}, "structure": {"cell": {"a": 4.32, "b": 4.09, "c": 11.089}, "sites": [["La", "2a", 0, 0, 0], ["La", "2b", 0.5, 0, 0.2718], ["Rh", "2a", 0, 0, 0.7271], ["P", "2b", 0.5, 0, 0.5565]], "relaxed_in": "r²SCAN", "starting_structure": "a calculated one from the Alexandria database"}, "ground_state": {"method": "r²SCAN", "program": "our DFT code", "energy_above_hull_meV_per_atom": 124, "magnetic_order": "none"}, "notes_on_the_results": {"notes": ["Part of La 5d lies far down, among the s bands, which pull its lower mark down to −6.2 eV, so that isn't given as a value.", "Within 1.5 eV of the Fermi level the density of states, per eV and atom and averaged over about 0.1 eV, is highest (1.41) at the lower end of that range. Within 1.5 eV of the Fermi level it is lowest (0.11) at +0.10 eV."]}, "run_times": {"this_property": ["Our DFT code, r²SCAN single point with density of states (4 atoms, 648 k-points, 4,335-point k-mesh for the density of states): 41 s on 16 vCPUs (Intel Xeon)."]}}